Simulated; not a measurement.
{"formula": "PbIn2Br8", "space_group": "C2/c", "property": "electric field gradients and quadrupole couplings", "method": {"name": "r²SCAN+rVV10", "program": "dft", "known_error": "In our tests on 74 crystals, 83 quadrupole couplings of various elements lay typically 10% from the measured ones, and within 25% four times in five, though small ones can be far off."}, "notes": ["The gradients are for atoms at rest. Vzz is the tensor's principal value of largest size. A coupling is the size of eQVzz/h, for the isotope's tabulated quadrupole moment Q (Stone, IAEA, INDC(NDS)-0833, 2021). A site's number counts its element's sites in the structure's order.", "Spin–orbit coupling is left out, which can move the gradients at and beside Pb and In. In our tests it moved some heavy elements' by next to nothing, and Bi's in Bi₂Se₃ by over half.", "We haven't compared a gradient at Pb with measurement, so the known error doesn't cover it.", "The remaining notes are on the crystal's structure and ground state.", "Without spin–orbit coupling, the gap in r²SCAN+rVV10 of a halide of Tl or Pb is typically about 10% too narrow.", "With spin–orbit coupling a gap in r²SCAN+rVV10 is usually too narrow, so it needn't be nearer the real one than the gap without."], "caution": "Some of these results are doubtful; see the notes after them.", "structure": {"cell": {"a": 17.295, "b": 9.717, "c": 12.375, "beta": 133.46}, "sites": [["Pb", "4e", 0, 0.0143, 0.25], ["In", "8f", 0.0924, 0.2715, 0.0531], ["Br", "8f", 0.0899, 0.1566, 0.6474], ["Br", "8f", 0.1429, 0.2467, 0.2989], ["Br", "8f", 0.1104, 0.5052, -0.0052], ["Br", "8f", 0.2011, 0.0976, 0.0475]], "relaxed_in": "r²SCAN+rVV10", "starting_structure": "a calculated one from the Alexandria database"}, "values": {"sites": {"Pb": {"Vzz_1e21_V_per_m2": -8.59, "asymmetry": 0.13}, "In": {"Vzz_1e21_V_per_m2": -8.0, "asymmetry": 0.72, "isotope": "115In", "quadrupole_coupling_size_MHz": 149, "highest_NQR_line_MHz": 23.8}, "Br1": {"Vzz_1e21_V_per_m2": 26.8, "asymmetry": 0.73, "Vzz_axis": "towards a neighbouring In", "isotope": "79Br", "quadrupole_coupling_size_MHz": 200, "highest_NQR_line_MHz": 109}, "Br2": {"Vzz_1e21_V_per_m2": 32.7, "asymmetry": 0.62, "Vzz_axis": "towards a neighbouring In", "isotope": "79Br", "quadrupole_coupling_size_MHz": 244, "highest_NQR_line_MHz": 130}, "Br3": {"Vzz_1e21_V_per_m2": 44.4, "asymmetry": 0.03, "Vzz_axis": "towards a neighbouring In", "isotope": "79Br", "quadrupole_coupling_size_MHz": 332, "highest_NQR_line_MHz": 166}, "Br4": {"Vzz_1e21_V_per_m2": 28.6, "asymmetry": 0.82, "Vzz_axis": "towards a neighbouring In", "isotope": "79Br", "quadrupole_coupling_size_MHz": 214, "highest_NQR_line_MHz": 118}}}, "ground_state": {"method": "r²SCAN+rVV10", "program": "dft", "energy_above_hull_meV_per_atom": 64, "magnetic_order": "none"}, "notes_on_the_results": {"notes": ["By Löwdin's projections, Br2's p orbital along the axis of Vzz holds 1.59 electrons, and the two across it 1.87 each on average; Br3's p orbital along the axis of Vzz holds 1.53 electrons, and the two across it 1.91 each on average; Br4's p orbital along the axis of Vzz holds 1.61 electrons, and the two across it 1.85 each on average. These counts move charge from anions to cations, so they compare only between sites with like neighbours, and to about 0.03 electron. In our tests such counts followed large changes of a gradient, but not always those of about 10%.", "Where the asymmetry is near 1, Vzz's sign and axis say little.", "The remaining notes are on the crystal's structure and ground state.", "The crystal's relaxation moved far from the starting structure."]}, "run_times": {"this_property": ["r²SCAN+rVV10 single point with electric field gradients (22 atoms, 60 k-points): 21 s on 16 vCPUs (Intel Xeon).", "r²SCAN+rVV10 single point (22 atoms, 60 k-points): 28 s on 16 vCPUs (Intel Xeon).", "Together these used 13 vCPU-minutes."]}}